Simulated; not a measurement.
{"formula": "HfNbMnCo", "space_group": "F-43m", "property": "optical response and colour of a metal", "method": {"name": "r²SCAN", "program": "dft", "known_error": "In our tests on 21 metals, its reflectance near 633 nm missed the measured one by 4 percentage points in the median, but by 19 to 28 in copper, TiN and AuAl₂, and in an earlier test by 38 in VN."}, "notes": ["The spectrum is that of independent particles, without local fields or spin–orbit coupling. The free electrons' damping isn't calculated, but taken as 0.1 eV. The transitions between bands are smeared by 0.1 eV, and their lifetimes, which would smooth peaks and dips, are left out.", "A reflectance is a flat surface's at normal incidence, and the colour is that of its mirror reflection in daylight. They and ε are means over polarisations. The film is free-standing and has that mean ε, and the sunlight is AM1.5G. The sphere is far smaller than the wavelength, and a value for a range is a mean over photon energy.", "These are the figures of the magnetic order that is given, and can change much with that order. The plasma energy and colour can be far off if the moments are false.", "The lowest plasmon is taken as the first energy at which ε₁ rises through zero with an ε₂ under 2, or under 5 if that zero is sharp. The strongest peak of energy loss can lie far higher. Over 8 eV ε₁ often grazes zero, so the plasmon can be many eV wide, and another zero could have counted. Its energy hasn't been tested against measurement.", "The remaining notes are on the crystal's structure and ground state.", "r²SCAN puts the magnetic metals Cr, Fe and Co too low in energy beside many of their compounds, so one that has been made can seem unstable, most of all where that element is among its competing phases.", "r²SCAN can give a metal moments that are too large, or that the real one lacks, and can choose the wrong order."], "values": {"unscreened_plasma_energy_of_free_electrons_eV": 3.76, "lowest_plasmon_eV": 19.73, "interband_onset_eV": null, "reflectance_percent": {"450 nm": 57, "550 nm": 54, "633 nm": 55, "650 nm": 55}, "permittivity_at_633_nm": {"ε1": 8.0, "ε2": 27}, "interband_ε2": {"0.5 eV": 63, "0.75 eV": 17, "1 eV": 23, "1.25 eV": 32, "1.5 eV": 29, "2 eV": 26, "3 eV": 26, "5 eV": 11}, "colour_CIELAB": {"L*": 78, "a*": 1, "b*": -2, "C*": 3}, "sunlight_absorbed_by_an_opaque_piece_percent": 43, "daylight_through_a_10_nm_film_percent": 17, "absorption_of_a_small_sphere_in_water_um2_per_um3": {"400 to 700 nm": 8.8, "700 to 1350 nm": 3.9}, "mean_interband_ε2_from_800_to_2500_nm": 28}, "structure": {"cell": {"a": 6.21}, "sites": [["Hf", "4a", 0, 0, 0], ["Nb", "4b", 0.5, 0.5, 0.5], ["Mn", "4c", 0.25, 0.25, 0.25], ["Co", "4d", 0.75, 0.75, 0.75]], "relaxed_in": "r²SCAN", "starting_structure": "a calculated one from the Alexandria database"}, "ground_state": {"method": "r²SCAN", "program": "dft", "energy_above_hull_meV_per_atom": 124, "magnetic_order": "ferromagnetic"}, "notes_on_the_results": {"notes": ["The mean ε₁ first rises through zero at 0.84 eV, but with an ε₂ of 18 that is too damped to count as a plasmon. The lowest zero that is sharp, or has little loss, is the plasmon at 19.73 eV.", "Up to 8 eV, the mean ε₂ of the transitions between bands has local peaks of 31 at 1.3 eV and 13 at 5.5 eV. It is already over 1 at 0.3 eV, the lowest energy that is looked at, so no onset is given. A clear window, in which it stays under 1 just above the plasmon, is looked for only where the plasmon lies under 5 eV.", "Between 0.5 and 5 eV, a small sphere of it in water absorbs with its most prominent peak at 0.83 eV, where its cross-section for each volume is 4.8 μm² per μm³ and ε is −0.73 + 18i. By 5 eV that cross-section has risen further, to 49. The sphere's plasmon needs ε₁ near −3.5 and a small ε₂."]}, "run_times": {"this_property": ["r²SCAN single point with independent-particle optics (4 atoms, 15×15×15 k-mesh, 76 bands, k·p interpolation between the k-points, spin-polarised): 98 s on 4 vCPUs (Intel Xeon)."]}}